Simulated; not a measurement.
{"formula": "YBiO3", "space_group": "Pnma", "property": "point defect", "of": {"defect": "Pb on Bi's site"}, "method": {"name": "r²SCAN supercell at one k-point, searched from several starting structures in PBEsol, relaxed in VASP, given its energies by single points in our DFT code, corrected for its size, and set against HSE06's band edges", "program": "VASP 6.6.1 for the supercells' structures, with our DFT code for their energies, our DFT code for the band edges and the permittivity, and pydefect 0.10.1 for the correction", "known_error": "Twenty-four acceptors' levels were 0.26 eV from measured ones on average, and mostly too deep, and localised holes were up to 0.8 eV too deep; formation energies were 0.5 eV off for Schottky and Frenkel pairs, nearly all in halides, and a like calculation of neutral oxygen vacancies was 0.8 eV off. All those tests but the oxygen vacancies' had VASP's energies for the supercells, and not our DFT code's. The cells weren't relaxed again in our DFT code, which would usually change the energies only slightly."}, "notes": ["Charges from +1 to −1 were calculated, in a supercell of 80 atoms whose images lie 11.5 Å apart. There, at one mean-value k-point, away from Γ, VASP relaxed nine defect structures with PBEsol, and then, with r²SCAN, the best at each charge that the defect held. A relaxation stops, often at its first step in the second functional, once it is predicted to gain under 4 meV more in the first or 8 meV in the second, and that gain is counted. One that runs out of steps may have up to 50 meV left. The size correction (after Kumagai and Oba) uses a static permittivity of 22 to 39 by axis.", "Spin–orbit coupling is left out, and could move a level in the 6p shell of Pb by half an eV or more, though hardly one in its 6s shell.", "The remaining notes are on the crystal's structure and ground state.", "With spin–orbit coupling a gap in r²SCAN is usually too narrow, so it needn't be nearer the real one than the gap without."], "caution": "Some of these results are doubtful; see the notes after them.", "values": {"host_band_gap_eV": 3.94, "stable_charges": [1, 0, -1], "transition_levels": [{"charges": "+1/0", "above_valence_band_eV": null, "below_conduction_band_eV": null}, {"charges": "0/-1", "above_valence_band_eV": 0.96, "below_conduction_band_eV": 2.98, "kind": "hole localised at the defect"}], "formation_energy_with_fermi_level_at_valence_band_top_eV": {"+1": -0.01, "0": 0.69, "-1": 1.65}, "formation_energy_with_fermi_level_in_mid_gap_eV": -0.32, "growth_for_these_energies": {"favours_the_defect": "most", "chemical_potentials_from_elements_at_0_K_eV": {"Pb": -1.4, "Bi": -1.66}, "in_equilibrium_with": ["the phases into which the crystal would decompose, in its place", "O₂ gas at 1000 K and 1 bar", "solid Y₂O₃ from the Materials Project", "solid Y₃Bi₅O₁₂ (structure by analogy)", "solid PbO from the Materials Project"]}, "unpaired_electrons": {"+1": 0, "0": 1, "-1": 0}}, "structure": {"cell": {"a": 6.233, "b": 8.395, "c": 5.755}, "sites": [["Y", "4a", 0, 0, 0], ["Bi", "4c", 0.0302, 0.25, 0.4875], ["O", "4c", 0.4486, 0.25, 0.6484], ["O", "8d", 0.1798, 0.567, 0.6638]], "relaxed_in": "r²SCAN", "starting_structure": "a calculated one from the Alexandria database"}, "ground_state": {"method": "r²SCAN", "program": "our DFT code", "energy_above_hull_meV_per_atom": 53, "magnetic_order": "none"}, "notes_on_the_results": {"notes": ["Aligned by the mean electrostatic potential, HSE06's valence-band top lies 0.44 eV below r²SCAN's, and its conduction-band bottom 0.16 eV above r²SCAN's, whose gap is 3.34 eV with the supercell's settings. These values leave out spin–orbit coupling, which narrows the ground state's gap by 0.40 eV. Unless it is said below, a deep level stays put while those edges move, so its depth changes by that edge's shift.", "The formation energies and levels are from single points in our DFT code with r²SCAN, at the same k-point, on the structures that VASP relaxed: the perfect cell's and the defect's at charges of +1, 0 and −1, and also as the trapped hole distorts it. The elements' energies are our DFT code's too, as the chemical potentials are. The structures, the spins, the orbitals that decide which states count and the relaxation that follows a capture are VASP's. So are r²SCAN's own gap and band edges above.", "The level (+1/0) isn't settled, since if the localised hole comes out too deep, it comes out too near the valence band. The crossing (+1/−1) doesn't depend on that, and lies 0.83 eV above the valence-band top. At the level (0/−1) the hole is localised on and around one Pb (one with 3 O neighbours). Its energy is taken from the orbital that it empties, in the distorted cell with that orbital filled, since r²SCAN would spread it out, and moves with the valence-band top from r²SCAN to HSE06. In our tests holes that spread this far over their neighbours came out 0.2 to 0.3 eV too deep in a cell of the usual size.", "At a charge of −1, it has 4 O at 2.32 to 2.82 Å, where Bi had 4 O at 2.16 to 2.77 Å. At a charge of +1, it has 6 O at 2.15 to 2.54 Å, where Bi had 3 O at 2.16 to 2.20 Å. At a charge of 0 the defect has the localised hole. 30% of its orbital is on one Pb, with 48% in all on four O nearby. The Pb's 3 bonds to O, of 2.32 to 2.35 Å, shorten by between 0.10 and 0.13 Å.", "These energies put the crystal 53 meV per atom above its competing phases of other formulas, so it is taken as level with them, which narrows the chemical potentials' range or fixes them.", "The following capture's numbers are only for information, and aren't settled, since the carrier is loosely trapped, and in GaN such a one's emission came out 0.8 eV too low. At a charge of 0 the defect can capture an electron from the conduction-band bottom, which frees 2.98 eV. The atoms then move, by 2.2 amu^½ Å in mass-weighted distance, and give 0.83 eV to phonons, so the emission peaks at 2.16 eV. Of that relaxation, 0.29 eV is the correction for the cell's size, mostly for the ions' polarisation beyond it. The motion and its forces are only those within the cell. By the forces that set off that motion, the phonons' mean energy is 56 meV, and so the Huang–Rhys factor is 15. That makes the band 0.51 eV wide at half its height in the cold, and 0.57 eV at 300 K. The two states' parabolas cross 1.4 eV up, which is the classical barrier to capture without light. Any error in HSE06's gap passes into these energies.", "Whether the perfect crystal traps a hole as deeply isn't known.", "These numbers aren't settled, and are only for information. Counted from the valence-band top, the runs put the level (+1/0) at 0.70 eV.", "O₂ is taken as no richer than at 1000 K and 1 bar, and all else is at 0 K. With the Fermi level less than 0.01 eV above the valence-band top, or less than 2.29 eV below the conduction-band bottom, its energy is below zero, so it would form until it had pushed the Fermi level back. No growth is in equilibrium with so unstable a crystal. Its own atoms' chemical potentials are on average 0.05 eV higher than those that are used, and one element's may be many times that, which would shift the formation energies, but not the levels.", "The charge 0 is stable by only 0.13 eV, which is within this method's error, so it may not be stable at all. Only the nearest neighbours are listed, so longer bonds may be left out. In such a compound of Bi, HSE06's gap may be too wide as well as too narrow, and the levels' depths err with it. The edges' error also passes into the formation energies of charged states, and of those with a shallow or localised carrier.", "Another form of this crystal is 2 meV per atom lower, so this one may be unstable to a distortion that this supercell can't hold.", "The remaining notes are on the crystal's structure and ground state.", "Without spin–orbit coupling, a wide gap in r²SCAN of an oxide of Bi is typically within about 10% of the measured edge of absorption."]}, "run_times": {"this_property": ["Our DFT code, r²SCAN single point, 6 runs: from 16 s (20 atoms, 36 k-points) to 48 s (80 atoms, 1 k-point, spin-polarised) on 4 vCPUs (Intel Xeon), summing to 2.9 min.", "Our DFT code, HSE06 single point with band energies (20 atoms, 24 k-points, bands at 3 k-points): 76 s on 16 vCPUs (AMD EPYC).", "Our DFT code, r²SCAN single point with band energies (20 atoms, 64 k-points, bands at 4 k-points): 13 s on 4 vCPUs (AMD EPYC).", "Our DFT code, r²SCAN DFPT Γ-point phonons, permittivity and Born charges with their ground state (20 atoms, 36 k-points, further k-points of its own for the field's response): 62 s on 16 vCPUs (AMD EPYC).", "pydefect, finite-size charge corrections, 15 runs: 2 to 3 s each on 4 vCPUs, summing to 37 s.", "Our DFT code, r²SCAN single point with band energies (20 atoms, 64 k-points, bands at 14 k-points): 18 s on 4 vCPUs (Intel Xeon).", "Its runs, timed or not, include those on the perfect crystal, and any on an element, but not those behind its hull of competing phases."]}}